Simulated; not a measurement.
{"formula": "SrNb4O11", "space_group": "P6_322", "property": "spin–orbit splittings at the band edges", "method": {"name": "r²SCAN with spin–orbit coupling", "program": "dft", "known_error": "In our tests on 11 semiconductors with no atom heavier than tellurium, r²SCAN's split-off energies were typically 5% under the measured ones (in Carrier and Wei, arXiv:cond-mat/0403409), while its gaps are usually too narrow, and its spin splittings have had only one test against measurement (Sakano et al., arXiv:1205.3005)."}, "notes": ["The bands, and so the gap, were made self-consistent with spin–orbit coupling, with no atom moved.", "Coordinates of k are in the reciprocal axes of the conventional cell.", "The remaining notes are on the crystal's structure and ground state.", "In a wide-gap oxide of Ti, V, Nb, Ta, Mo or W, the gap in r²SCAN is typically 0 to 15% below the measured edge of absorption, by our tests."], "structure": {"cell": {"a": 6.28, "c": 12.35}, "sites": [["Sr", "2c", "1/3", "2/3", 0.25], ["Nb", "2d", "1/3", "2/3", 0.75], ["Nb", "6g", 0.6446, 0, 0], ["O", "4f", "1/3", "2/3", 0.0346], ["O", "6g", 0.2425, 0, 0], ["O", "12i", 0.0626, 0.4367, 0.6538]], "relaxed_in": "r²SCAN", "starting_structure": "a guess, made by putting other elements into another crystal's structure, and relaxing or resizing it with learned potentials"}, "values": {"r²SCAN_gap_without_the_coupling_eV": 3.22, "r²SCAN_gap_with_the_coupling_eV": 3.16, "valence_top_at": "A", "conduction_bottom_at": "near k = (0.33, 0.33, 0.17)", "valence_spin_splitting_meV": 0, "valence_spin_splitting_coefficient_α_eV_Å": "under 0.05", "conduction_spin_splitting_meV": 57}, "ground_state": {"method": "r²SCAN", "program": "dft", "energy_above_hull_meV_per_atom": 0, "magnetic_order": "none"}, "notes_on_the_results": {"notes": ["Without the coupling, neither edge is a threefold level that lies clear of the other bands, so no split-off energy is given.", "Spins at the valence edge: the band's two branches lie within 1 meV of each other. Near A they have no splitting that is linear in k, or one with a coefficient under 0.05 eV Å.", "Spins at the conduction edge: the band's two branches lie 57 meV apart, with their spins along [0 0 1]. The edge is a valley away from the k-points at which time reversal makes them meet, so it has no linear coefficient. Of such points the band comes nearest to the edge at M, 101 meV higher, near which its branches part by 2αk, with α of 0.31 eV Å along [0 0 1] and next to nothing across it."]}, "run_times": {"this_property": ["r²SCAN+SOC single point with band energies (32 atoms, 32 k-points, with a search for the band edges over many further k-points): 78 s on 16 vCPUs (AMD EPYC)."]}}